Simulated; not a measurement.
{"formula": "CaMnO3", "space_group": "P6_322", "property": "altermagnetism and spin splitting", "method": {"name": "r²SCAN+U (U = 1.7 eV on Mn)", "program": "dft", "known_error": "Its classing of a given order agreed with a second analysis for all 137 antiferromagnets in our tests, and r²SCAN overstated the largest splitting by 40% in the one metal that we set against photoemission (Yang et al., arXiv:2405.12575)."}, "notes": ["These values belong to the calculated collinear order, which may well not be the real one, and another order would have others.", "The remaining notes are on the crystal's structure and ground state.", "In our tests on oxides, the gap in r²SCAN with a U missed measured ones by 0.5 eV on average, and was about as often too wide as too narrow.", "r²SCAN+U can choose the wrong magnetic order, or give one to a crystal that really has none."], "caution": "The crystal's structure or ground state is in some doubt; see the notes after the results.", "values": {"is_altermagnet": true, "largest_spin_moment_within_a_sphere_μB": 2.56, "wave_type": "g", "mean_splitting_in_the_top_1_eV_of_filled_states_eV": 0.016, "mean_splitting_in_the_bottom_1_eV_of_empty_states_eV": 0.031, "largest_splitting_in_those_filled_states_eV": 0.17, "is_clearly_below_other_sorts_of_order": false, "best_other_order_less_best_altermagnet_meV_per_magnetic_atom": 0.3}, "measured": ["Measured on CaMnO3 (perovskite, Pnma): ordered moment 2.7 μB (for Mn, 97% of Mn as Mn4+).", "Measured on CaMnO3 (perovskite, Pnma): ordered moment 2.6 μB (for Mn, neutron diffraction).", "Measured on CaMnO3 (Pnma): ordered moment 2.6 μB (for Mn)."], "structure": {"cell": {"a": 5.448, "c": 4.911}, "sites": [["Ca", "2c", "1/3", "2/3", 0.25], ["Mn", "2b", 0, 0, 0.25], ["O", "6g", 0.7329, 0, 0]], "relaxed_in": "r²SCAN+U (U = 1.7 eV on Mn)", "starting_structure": "a calculated one from the Alexandria database"}, "ground_state": {"method": "r²SCAN+U", "program": "dft", "energy_above_hull_meV_per_atom": 25, "magnetic_order": "antiferromagnetic"}, "notes_on_the_results": {"notes": ["In the calculated order, spins are opposed in all of the Mn–Mn pairs at 2.46 Å. The real crystal's pattern can be another.", "It is an altermagnet, of g-wave type. No translation or inversion takes one spin's atoms to the other's, but a sixfold screw rotation does. So the two spins' bands are split, with a sign that changes across four surfaces through Γ. Of the orders that were searched, the best that isn't an altermagnet lies within 0.5 meV per Mn of it, which is too close to rank. That compares the best order of each sort on the structure and k-points of the search's rougher runs, and so leaves out what each gains by relaxing. An order that alternates from cell to cell is no altermagnet. For each of the 3 distinct ways to double the cell, the one that is most like this order was also run, with no atom moved from this order's own relaxed structure. The lowest of those, which alternates across the (100) planes, lies within 0.5 meV per Mn of it, which is too close to rank. The energy that is given for the best other order counts the lowest of the doubled cells too.", "The splittings leave out spin–orbit coupling, and are between each band and the same band of the other spin at its k-point. A mean splitting is over a mesh of 1,009 k-points that is skewed to keep off the planes where symmetry allows no splitting. The largest splitting found in the top 1 eV of the filled states is 0.17 eV, between −0.82 and −0.65 eV from the valence top, at a point near k = (0.33, 0.33, 0.16). Bands are paired in order of energy, which understates a splitting where they cross. Here k is in the reciprocal axes of the conventional cell.", "The remaining notes are on the crystal's structure and ground state.", "Another structure of this formula, one from the Materials Project in space group Pnma, lies 12 meV per atom below the crystal."]}, "run_times": {"this_property": ["r²SCAN+U single point with band energies (10 atoms, 392 k-points, bands at 504 k-points, spin-polarised): 25 s on 16 vCPUs (AMD EPYC).", "r²SCAN+U single point, 2 runs (spin-polarised): 21 s (10 atoms, 6×6×6 k-mesh) and 31 s (20 atoms, 108 k-points) on 4 vCPUs (AMD EPYC).", "r²SCAN+U single point, 2 runs (20 atoms, 108 k-points, spin-polarised): 12 to 16 s each on 16 vCPUs (AMD EPYC).", "Together these used 18 vCPU-minutes."]}}